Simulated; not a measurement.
{"title": "Diffusion of Nb through Ru₂Al₃, by Al vacancies", "series": ["Guests in Ru₂Al₃, on the Al site", "Nb in intermetallic compounds, on a host atom's site"], "method": "Plane-wave PAW DFT in our DFT code, in a neutral periodic cell of the ideal crystal, of fixed size, at 0 K, with no zero-point energy or spin–orbit coupling. The learned potential PET-MAD-S 1.6 proposed starting structures, and gives none of the values. r²SCAN relaxed them with quicker settings: a 2×2×2 k-mesh, a smearing of 0.2 eV, coarser grids, larger cores for a host's late metals, and plane waves that fade out around 390 eV. r²SCAN's energies are single points at those structures, on a 5×5×5 mesh (interpolated from a coarser one) with that cutoff at 450 eV and a search for lower electronic and magnetic states, and are extrapolated from a smearing of 0.1 eV to none. PBEsol, RPBE and optB86b-vdW gave single points on the coarse mesh, with spin only where r²SCAN has moments and with those structures stretched to each one's own lattice, and take r²SCAN's correction for the mesh.", "search": "The potential found 21 forms and tried 78 paths between them. r²SCAN then made 24 relaxations, screened the saddles that could matter by single points, and made 3 climbing-image elastic bands, from bent starts. No saddle's vibrations were calculated. The search allows one vacancy, within 5.0 Å of the guest, and at most one host atom on a wrong site, so it leaves out clusters of vacancies. This is diffusion through the perfect lattice, while in a real film grain boundaries are often much faster.", "definitions": "The migration barrier is the highest saddle of the lowest path found on which the guest can travel without end, over the defect's lowest form. The pair has to travel as a whole, so the vacancy must also get round the guest, or leave it and come back. A binding energy is positive where the two attract. The activation energies are the highest saddle over the lone guest on its site, with and without the cost of making the vacancy, and hold at low temperature while few guests are paired. But where a vacancy costs less than the binding energy, most guests on these sites are paired in equilibrium, so the one with equilibrium vacancies counts from the pair, and equals the migration barrier. Clusters aren't allowed for. A guest that prefers another sort of site has to pay that difference too. A removed host atom goes to a reservoir at either of two limits. Each is where the host meets that pure element (hexagonal close-packed Ru; face-centred cubic Al) or, if that comes first, where the other element's vacancies cost nothing. Each method has its own limits, which are named as in r²SCAN. These are outer bounds, which ignore antisites, the host's other compounds and any that the guest would form. A relaxation volume is by how much the defect would swell the crystal at a fixed shape (which the bulk modulus also assumes), and directions are on the conventional cell's three axes.", "known_errors": "Against measurements, the main method's activation energies with equilibrium vacancies, taken at a pure element's chemical potential or midway between the two and not at these records' narrower limits, were 51% off on average (2.25 eV, and at worst 101% too high, for Mo in MoSi₂) for 10 cases in TiC, ZrC, NbC, NiAl, MoSi₂, TiSi₂, CoSi₂ and TiN, and 9 were too high. That misses our mark for the values. The other functionals erred alike. The cell's size and the search's limits explain a part. The rest, which wasn't tested, is probably that real samples are off stoichiometry, and diffuse by clusters of defects or along boundaries. So diffusion in a real film may be many decades faster. The barrier wasn't checked apart from the other terms. In tests, a final mesh 1.6 times as dense moved 9 barriers by 0.01 eV on average (0.4% of their size, and 0.03 eV at most), and 21 vacancies' formation energies by 0.03 eV on average (1.4% of their size, and 0.13 eV at most). Cells of twice the size moved 14 barriers by 0.09 eV on average (3.0% of their size, and 0.39 eV at most), and 12 vacancies' formation energies by 0.07 eV on average (2.3% of their size, and 0.29 eV at most). VASP in our DFT code's place moved 7 barriers by 0.01 eV on average (0.3% of their size, and 0.02 eV at most), and 4 vacancies' formation energies by 0.01 eV on average (0.3% of their size, and 0.02 eV at most). The search can miss a lower path or form. Of 53 routes that a test searched again, twice as hard and with other potentials, 4 ended with a saddle or a resting form over 0.1 eV lower, and 2 with one that much higher, by up to 23% of the barrier. Binding energies are less sure in proportion. The denser mesh moved 7 of them by 0.03 eV on average (9% of their size, and 0.06 eV at most), and the larger cells moved 10 by 0.04 eV (10%, and 0.14 eV at most).", "doubts": ["Some of these results are doubtful; see the notes after them."], "host": {"name": "Ru₂Al₃", "structure": "Os₂Al₃ type", "space_group": "I4/mmm (139)", "r²SCAN lattice constants, Å": [3.077, 3.077, 14.287], "r²SCAN bulk modulus, GPa": 194, "supercell": "125 sites, at least 13.01 Å from their images", "formation energy, eV per atom": {"r²SCAN": -0.77, "PBEsol": -0.67, "RPBE": -0.67, "optB86b-vdW": -0.67}, "r²SCAN mean Bader charges, e": {"Ru": -2.96, "Al": 1.98}, "r²SCAN chemical potentials, in eV from the pure elements'": {"Ru-rich": {"Ru": 0.0, "Al": -1.28}, "Al-rich": {"Ru": -1.91, "Al": 0.0}}}, "values": {"migration barrier, eV": {"r²SCAN": 1.36, "PBEsol": 1.18, "RPBE": 1.08, "optB86b-vdW": 1.16}, "vacancy's formation energy, eV": {"against pure Al": {"r²SCAN": 3.28, "PBEsol": 3.15, "RPBE": 2.89, "optB86b-vdW": 2.98}, "Ru-rich": {"r²SCAN": 2.0, "PBEsol": 2.03, "RPBE": 1.77, "optB86b-vdW": 1.87}, "Al-rich": {"r²SCAN": 3.28, "PBEsol": 3.15, "RPBE": 2.89, "optB86b-vdW": 2.98}}, "activation energy with equilibrium vacancies, eV": {"Ru-rich": {"r²SCAN": 3.28, "PBEsol": 3.14, "RPBE": 2.79, "optB86b-vdW": 2.95}, "Al-rich": {"r²SCAN": 4.55, "PBEsol": 4.26, "RPBE": 3.91, "optB86b-vdW": 4.06}}, "binding energy of the lowest pair, eV": {"r²SCAN": 0.08, "PBEsol": 0.07, "RPBE": 0.06, "optB86b-vdW": 0.08}, "activation energy at a fixed concentration of vacancies, eV": {"r²SCAN": 1.28, "PBEsol": 1.11, "RPBE": 1.02, "optB86b-vdW": 1.08}, "the path's highest hop that moves the guest": {"in which": "the guest moves 2.29 Å", "its top over the lowest pair, eV": {"r²SCAN": 1.17, "PBEsol": 1.07, "RPBE": 1.0, "optB86b-vdW": 1.07}}, "directions": "That barrier is for travel within the (0 0 1) plane or any equivalent. A vacancy that goes further than 5.0 Å from the guest wasn't tried, and might open more directions at that barrier.", "migration barrier in all three dimensions (an upper bound), eV": {"r²SCAN": 4.0, "PBEsol": 3.88, "RPBE": 3.5, "optB86b-vdW": 3.7}, "agreement": "r²SCAN, PBEsol, RPBE and optB86b-vdW put the migration barrier from 1.08 to 1.36 eV, a spread of 21% of r²SCAN's value."}, "rates": {"about": "Each is log₁₀ of a rate in s⁻¹, as ν exp(−E/kT) with that functional's energy. ν is 5.8 THz, the frequency in a sine-shaped well of the limiting hop's r²SCAN height, length and mass. That leaves out the entropy and the number of equivalent hops, which can add two or more decades, and an error of 0.1 eV is 0.75 decades at 400 °C.", "one pair's passages over the highest saddle": {"100 °C": {"r²SCAN": -5.6, "PBEsol": -3.2, "RPBE": -1.8, "optB86b-vdW": -2.9}, "400 °C": {"r²SCAN": 2.6, "PBEsol": 3.9, "RPBE": 4.7, "optB86b-vdW": 4.1}, "800 °C": {"r²SCAN": 6.4, "PBEsol": 7.2, "RPBE": 7.7, "optB86b-vdW": 7.3}}}, "the lowest form, in r²SCAN": {"form": "The guest is on a site of Al, 0.11 Å from its centre. Empty site: Al (2.7 Å from the guest).", "guest's nearest atoms' distances, Å": {"Ru": [2.61, 2.61, 2.61, 2.61, 2.74, 2.74, 2.74, 2.74], "Al": [2.92, 3.08, 3.08, 3.08, 3.08]}, "guest's Bader charge, e": 1.3, "guest's Bader volume, Å³": 12.7, "guest's moment, μB": 0.0, "relaxation volume, Å³": -1.3, "atoms around the guest (x y z from it, Å)": "Ru -1.55 1.55 1.41; Ru 1.55 1.55 1.41; Ru -1.55 -1.55 1.41; Ru 1.55 -1.55 1.41; Ru -1.55 1.55 -1.64; Ru 1.55 1.55 -1.64; Ru -1.55 -1.55 -1.64; Ru 1.55 -1.55 -1.64; Al 0.00 0.00 -2.92; Al 0.00 3.08 -0.11; Al 0.00 -3.08 -0.11; Al -3.08 0.00 -0.11; Al 3.08 0.00 -0.11"}, "the highest saddle, in r²SCAN": {"on a hop in which": "an atom of Al moves 2.49 Å", "that atom's nearest atoms' distances, Å": {"Ru": [2.42, 2.47, 3.0, 3.03, 3.07], "Al": [2.53, 2.56, 2.64], "Nb": [2.69]}, "guest's nearest atoms' distances, Å": {"Ru": [2.53, 2.53, 2.55, 2.6, 2.65], "Al": [2.69, 2.75, 2.75, 2.81, 2.88, 3.0, 3.05, 3.09]}, "guest's Bader charge, e": 1.0, "guest's Bader volume, Å³": 13.2, "guest's moment, μB": 0.0, "relaxation volume, Å³": 0.2, "atoms around the guest (x y z from it, Å)": "Ru 1.61 -1.50 1.25; Ru -1.51 1.55 1.32; Ru -1.51 -1.56 1.33; Ru 1.57 1.52 1.41; Ru 0.11 0.02 -2.65; Al 2.43 0.82 -0.80; Al -1.55 -1.61 -1.60; Al -1.56 1.61 -1.59; Al 1.69 -1.61 -1.56; Al 0.04 -0.02 2.88; Al 0.14 3.00 -0.02; Al -3.05 -0.01 0.04; Al 0.06 -3.08 0.03"}, "path": {"about": "Energies here are r²SCAN's with the quicker settings, over form A, which is the lowest with the final ones. These hops can be repeated without end, and each round advances the guest by 1.54 Å along [1 0 0] on average.", "forms": {"A": {"energy, eV": 0.0, "form": "The guest is on a site of Al, 0.11 Å from its centre. Empty site: Al (2.7 Å from the guest)."}, "B": {"energy, eV": 0.28, "form": "The guest is on a site of Al, 0.21 Å from its centre. Empty site: Al (2.5 Å from the guest)."}, "C": {"energy, eV": 0.52, "form": "The guest is on a site of Al, 0.03 Å from its centre. Empty site: Al (3.1 Å from the guest)."}}, "hops": [{"from": "B", "to": "C", "in which": "an atom of Al moves 2.49 Å", "top, eV": 1.43}, {"from": "C", "to": "B", "in which": "an atom of Al moves 2.49 Å", "top, eV": 1.43}, {"from": "B", "to": "B", "in which": "the guest moves 2.29 Å", "top, eV": 1.27}]}, "notes_on_the_results": {"doubts": ["With the quicker settings r²SCAN also found a structure 0.10 eV under the lowest pair, in which the defect has come apart or disordered the host. It isn't counted.", "A host atom's hop limits the path, and atoms can take wrong sites well under its top. Cycles with two host atoms on wrong sites weren't tried, so the barrier is an upper bound."]}, "run_times": ["r²SCAN relaxation of the perfect supercell, in our DFT code (125 atoms): 48 s on 16 vCPUs (AMD EPYC).", "r²SCAN single points at the full cutoff, on the fine mesh with a search for lower electronic states, and on the coarse mesh, in our DFT code, 8 runs (124 to 125 atoms): 28 to 36 s each on one H100.", "single points in PBEsol, RPBE, optB86b-vdW, in our DFT code, 4 runs (124 to 125 atoms): 12 to 25 s each on one H100.", "relaxations of a reference crystal or molecule in each functional, in our DFT code, 8 runs (1 to 5 atoms): 4 to 53 s each on 8 vCPUs (AMD EPYC).", "a search for forms and paths with the learned potential PET-MAD-S 1.6, which only proposes structures (124 atoms): 618 s on 8 vCPUs (Intel Xeon).", "a stretch of the search for the lowest path, which is many r²SCAN relaxations and elastic bands, in our DFT code (124 atoms): 133 s on one H100.", "a search for single sites' forms with the learned potential PET-MAD-S 1.6, which only proposes structures, 2 runs (124 to 125 atoms): 144 to 643 s each on 4 vCPUs (AMD EPYC).", "r²SCAN relaxations of one site, in our DFT code, 2 runs (124 to 125 atoms): 230 to 258 s each on 8 vCPUs (AMD EPYC, AMD EPYC 9755)."]}